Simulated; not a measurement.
{"formula": "C40H24N6O8Zn2", "space_group": "P-1", "property": "refractive index and optical absorption", "method": {"name": "r²SCAN+rVV10 by independent particles, moved to HSE06's gap, without excitons, local fields, phonons or spin–orbit coupling", "program": "dft", "known_error": "In our tests on 54 crystals with direct gaps over 1.2 eV, it missed the refractive index measured below the gap by 3% on average, while Abbe numbers were about a quarter too high, and absorption near the edge was often only half the measured."}, "notes": ["Local fields would lower the index and the absorption most for light polarised perpendicular to its layers. In our tests on four layered semiconductors, that index less the one within the layers was 0.2 to 0.6 too high, so a large birefringence may be half the real one, and a small one many times too small or of the wrong sign.", "The onsets share the error of HSE06's gap. In our tests on 150 semiconductors to which it gave 1 to 4 eV, HSE06 missed the measured gap by 0.3 eV on average, and was up to about 1 eV too narrow in ionic ones.", "Coordinates of k are in the reciprocal axes of the conventional cell.", "The remaining notes are on the crystal's structure and ground state.", "The gap in r²SCAN+rVV10 is typically 20 to 30% too narrow, by our tests."], "values": {"refractive_index_at_long_wavelengths": 1.89, "electronic_permittivity": 3.57, "refractive_index_at_589_nm": 1.97, "refractive_index_at_589_nm_by_polarisation": {"at 27° from a": 1.63, "at 19° from c": 2.06, "at 36° from b": 2.17}, "birefringence_at_long_wavelengths": 0.456, "birefringence_at_589_nm": 0.537, "abbe_number": 14, "onset_of_direct_absorption_at_1_per_μm_eV": 3.69, "onset_above_band_gap_eV": 0.11, "onset_of_direct_absorption_at_10_per_μm_eV": 3.74, "direct_absorption_at_589_nm_per_μm": 0, "efficiency_of_an_ideal_solar_cell_0.5_μm_thick_by_direct_absorption_percent": 0.6}, "structure": {"cell": {"a": 7.483, "b": 9.701, "c": 11.237, "alpha": 81.14, "beta": 79.43, "gamma": 76.04}, "sites": [["N", "2i", 0.1377, 0.1122, 0.4696], ["N", "2i", 0.3232, 0.4254, 0.4684], ["N", "2i", 0.3555, 0.8454, 0.8779], ["H", "2i", 0.0588, 0.6578, 0.7496], ["H", "2i", 0.0793, 0.1306, 0.6543], ["H", "2i", 0.1405, 0.635, 0.3639], ["H", "2i", 0.1682, 0.1146, 0.2833], ["H", "2i", 0.1935, 0.5833, 0.1196], ["H", "2i", 0.2509, 0.3252, 0.0908], ["H", "2i", 0.2769, 0.048, 0.7899], ["H", "2i", 0.2658, 0.4735, 0.7645], ["H", "2i", 0.3744, 0.9746, 0.5821], ["H", "2i", 0.3778, 0.867, 0.4229], ["H", "2i", 0.4424, 0.636, 0.9496], ["H", "2i", 0.4351, 0.4532, 0.2507], ["Zn", "2i", 0.2611, 0.9094, 0.0429], ["C", "2i", 0.0336, 0.356, 0.9841], ["C", "2i", 0.031, 0.6985, 0.6581], ["C", "2i", 0.0492, 0.1818, 0.565], ["C", "2i", 0.0711, 0.2007, 0.9701], ["C", "2i", 0.0758, 0.6875, 0.4443], ["C", "2i", 0.096, 0.1724, 0.3602], ["C", "2i", 0.1092, 0.5463, 0.0677], ["C", "2i", 0.1183, 0.6239, 0.559], ["C", "2i", 0.1421, 0.4032, 0.0512], ["C", "2i", 0.254, 0.4854, 0.5712], ["C", "2i", 0.3151, 0.4233, 0.6815], ["C", "2i", 0.3392, 0.9377, 0.7763], ["C", "2i", 0.397, 0.896, 0.6606], ["C", "2i", 0.4328, 0.707, 0.8658], ["C", "2i", 0.4599, 0.7566, 0.2039], ["C", "2i", 0.4474, 0.301, 0.4713], ["C", "2i", 0.4508, 0.2968, 0.6837], ["C", "2i", 0.485, 0.7691, 0.4222], ["C", "2i", 0.4825, 0.7534, 0.6479], ["C", "2i", 0.5007, 0.6585, 0.7538], ["O", "2i", 0.025, 0.8425, 0.0923], ["O", "2i", 0.2018, 0.1201, 0.0212], ["O", "2i", 0.3735, 0.8879, 0.1907], ["O", "2i", 0.4672, 0.6706, 0.1308]], "relaxed_in": "r²SCAN+rVV10", "starting_structure": "a measured one from the Crystallography Open Database"}, "ground_state": {"method": "r²SCAN+rVV10", "program": "dft", "energy_above_hull_meV_per_atom": 209, "magnetic_order": "none"}, "notes_on_the_results": {"notes": ["Every transition is moved up by 0.68 eV, which makes the least direct gap 3.69 eV, as in HSE06. The band gap in HSE06 is 3.58 eV, and without phonons nothing is absorbed between the two.", "The transition across r²SCAN+rVV10's least direct gap, at a point near k = (0.33, 0.42, 0.08), is weak: its Kane energy 2|p|²/m is 0.25 eV, as a mean over polarisations. The first transition at that point whose mean Kane energy is 1 eV or more lies 0.50 eV higher. But absorption is strong just above that gap, so the transition across the least direct gap doesn't describe the edge.", "Some polarisation reaches 1 per μm at 3.69 eV, and at 3.89 eV all of them do, a spread of 0.20 eV. The first polarisation lies at 50° from b and the last at 39° from b, 89° apart.", "Up to 11 eV, the mean ε₂, smoothed by 0.1 eV, has peaks of 4.1 at 4.3 eV, 3.3 at 6.1 eV and 1.4 at 8.5 eV."]}, "run_times": {"this_property": ["HSE06 single point with band energies (80 atoms, 12 k-points, bands at 7 k-points): 39 s on 32 vCPUs (AMD EPYC).", "r²SCAN+rVV10 single point with independent-particle optics (80 atoms, 24 k-points, 12-point k-mesh for the optics, 332 bands, k·p interpolation between the k-points): 49 s on 16 vCPUs (AMD EPYC).", "r²SCAN+rVV10 single point with independent-particle optics (80 atoms, 24 k-points, 1 k-point for the optics, 111 empty bands): 43 s on 16 vCPUs (AMD EPYC).", "Together these used 45 vCPU-minutes."]}}